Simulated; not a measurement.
{"formula": "DyIr2Si2", "space_group": "P4/nmm", "property": "Bader charges", "method": {"name": "r²SCAN, with Bader's analysis of the density", "program": "our DFT code", "known_error": "In our tests on ten compounds of lanthanides with 4f in the core, our DFT code's charge on the lanthanide was 0.03 to 0.08 e higher than VASP's, and no other element's differed by more."}, "notes": ["Sites are numbered by element in the order of the structure's list, and are given only where an element's atoms differ by 0.05 e or more.", "A Bader charge is not an oxidation state: in a salt it's usually smaller, and in an alloy it also counts how the atoms share the space.", "Our own script averages the atoms' charges, and gives any maximum of the density on a bond between two like atoms of a non-metal or metalloid to those atoms.", "Electrons between the atoms, as in an electride, count as an atom's unless the density has a maximum there.", "The values leave out spin–orbit coupling.", "The remaining notes are on the crystal's structure and ground state.", "A real form can lie above another if it is made at high pressure or temperature. DFT can also misrank two forms, as r²SCAN puts rutile above anatase, and hcp Co above bcc.", "Dy is calculated as trivalent, with its 4f electrons held in the core, so their moment and levels are left out. Its PAW file is pslibrary's, regenerated with an added f projector that was set by agreement with VASP.", "The ground state's values with spin–orbit coupling are our DFT code's without it, plus the changes that VASP finds in r²SCAN, since our DFT code can't add it with our PAW files that hold 4f electrons in the core."], "caution": "The crystal's structure or ground state is in some doubt; see the notes after the results.", "values": {"mean_charges_e": {"Dy": 1.73, "Ir": -2.03, "Si": 1.16}, "charges_of_unlike_sites_e": {"Ir1": -1.51, "Ir2": -2.54}, "mean_basin_volumes_Å3": {"Dy": 15.3, "Ir": 23.4, "Si": 10.2}}, "structure": {"origin_choice": 2, "cell": {"a": 4.105, "c": 9.796}, "sites": [["Dy", "2c", 0.25, 0.25, 0.2541], ["Ir", "2a", 0.75, 0.25, 0], ["Ir", "2c", 0.25, 0.25, 0.629], ["Si", "2b", 0.75, 0.25, 0.5], ["Si", "2c", 0.25, 0.25, 0.8694]], "relaxed_in": "r²SCAN", "starting_structure": "a calculated one from the Materials Project"}, "ground_state": {"method": "r²SCAN", "program": "our DFT code", "energy_above_hull_meV_per_atom": 29, "magnetic_order_without_4f_moments": "none"}, "notes_on_the_results": {"notes": ["The remaining notes are on the crystal's structure and ground state.", "The crystal lies 29 meV per atom above another structure of this formula, one from the Materials Project in space group I4/mmm."]}, "run_times": {"this_property": ["Our DFT code, r²SCAN single point with Bader charges (10 atoms, 576 k-points): 67 s on 4 vCPUs (AMD EPYC)."]}}